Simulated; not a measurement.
{"formula": "La3CuO6", "space_group": "P2/m", "property": "spin–orbit splittings at the band edges", "method": {"name": "r²SCAN with spin–orbit coupling", "program": "dft", "known_error": "In our tests on 11 semiconductors with no atom heavier than tellurium, r²SCAN's split-off energies were typically 5% under the measured ones (in Carrier and Wei, arXiv:cond-mat/0403409), while its gaps are usually too narrow, and its spin splittings have had only one test against measurement (Sakano et al., arXiv:1205.3005)."}, "notes": ["The bands, and so the gap, were made self-consistent with spin–orbit coupling, with no atom moved.", "The crystal has an inversion, which with time reversal keeps every level twofold, so no band's spins are split.", "Coordinates of k are in the reciprocal axes of the conventional cell.", "The remaining notes are on the crystal's structure and ground state.", "In our tests on oxides and fluorides of Cu or Ag that is beyond divalent, the gap in r²SCAN was typically 45 to 65% narrower than HSE06's, which may itself be too wide."], "values": {"r²SCAN_gap_without_the_coupling_eV": 1.13, "r²SCAN_gap_with_the_coupling_eV": 1.13, "valence_top_at": "zone-boundary point k = (0.5, 0, 0)", "conduction_bottom_at": "zone-boundary point k = (0, 0.5, 0)", "valence_spin_splitting_meV": 0, "valence_spin_splitting_coefficient_α_eV_Å": 0, "conduction_spin_splitting_meV": 0, "conduction_spin_splitting_coefficient_α_eV_Å": 0}, "structure": {"cell": {"a": 3.983, "b": 5.605, "c": 6.849, "beta": 103.64}, "sites": [["La", "1a", 0, 0, 0], ["La", "2n", 0.3857, 0.5, 0.7191], ["Cu", "1c", 0, 0, 0.5], ["O", "2j", 0.5, 0.2546, 0], ["O", "4o", 0.1296, 0.237, 0.3439]], "relaxed_in": "r²SCAN", "starting_structure": "a calculated one, made by putting other elements into a structure from the Materials Project or the Crystallography Open Database and relaxing it with the learned potential PET-OMat"}, "ground_state": {"method": "r²SCAN", "program": "dft", "energy_above_hull_meV_per_atom": 2, "magnetic_order": "none"}, "notes_on_the_results": {"notes": ["Without the coupling, neither edge is a threefold level that lies clear of the other bands, so no split-off energy is given.", "The remaining notes are on the crystal's structure and ground state.", "The crystal's relaxation began in space group P-1 with 10 atoms in the primitive cell, and ended within 0.03 Å of the higher symmetry of space group P2/m."]}, "run_times": {"this_property": ["r²SCAN+SOC single point with band energies (10 atoms, 60 k-points, with a search for the band edges): 63 s on 16 vCPUs (AMD EPYC)."]}}